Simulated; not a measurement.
{"material": "amorphous SiO₂/largely crystalline HfO₂ with an oxide layer of 50% V and 50% W", "family": "dipole layers between amorphous silica and largely crystalline hafnia", "design": {"dopant": "V", "codopant": "W", "share": 50}, "added_cations_1e14_per_cm2": {"V": 3.63, "W": 3.63}, "method": "Learned potentials made this structure. NEP89 quenched the two films, and PET-MAD relaxed them, and then, with every mass set to 25 u, melted the middle of the stack at 5000 K, held it at 3200 K for 4.5 ps, cooled it to 1400 K in 9 ps and then to 100 K, and relaxed it. r²SCAN at 500 eV (PAW, Γ point, dipole correction) then relaxed it for up to 12 steps, towards 0.12 eV/Å. Atoms tagged 0 stayed where the potentials put them, and those tagged 2 moved as one body. The undoped stacks' and crystalline oxides' values were calculated beforehand in the DFT code, with the same PAW files. A threshold shift is the vacuum step of a blank, which is the same stack with a layer of HfO₂, less this stack's. Each film's order is measured by the strongest Bragg peak of its outermost 12 cations, which is 1 in a perfect crystal. With only that many atoms, even a glass has a sizeable peak by chance. They are mostly atoms that are held during the melt, so either film can be less ordered nearer the layer. A cell counts only if a chain of bonds to oxygen joins the silica to the hafnia. By our own rule, a bond is within 1.25 times the sum of two covalent radii, or 3.1 Å for Ag, Cd, Hg, Tl, Pb, Bi and Po. This test wasn't applied to the blank's cells, or to those of the check against measurements.", "check_against_measurements": "This method missed its check: for six elements, differences between mean shifts were 0.32 V off, where 0.25 was allowed and predicting no change gives 0.44. That supports a large change's direction, and not its size. The other quantities are unchecked. No measured shift was compared for V. No measured shift was compared for W.", "limits": "There is no silicon channel, gate metal or fixed charge, and the layer was put at the interface by hand. The potentials have no explicit long-range electrostatics. PET-MAD's energies favour large dipoles more than r²SCAN's do, so it probably exaggerates differences between layers. The slab's free faces can set its gap. The melt's height is fixed by an assumed volume for each oxide, which the added thickness mostly repeats.", "zero_of_the_shifts": "The blank only adds HfO₂ to HfO₂, which should shift nothing, yet its vacuum step lies 0.26 ± 0.05 V from that of the stack with no layer, for an unknown cause. So the zero of these shifts is unsure by about that much, and those from the blank were mostly more negative than the measured ones. This layer's mean shift is negative from the blank and positive from the stack with no layer, so the calculation doesn't show which way it moves a threshold.", "threshold_shift_of_all_cells_V": {"mean": -0.227, "standard_error": 0.069, "cells": 107, "mean_from_the_stack_with_no_layer": 0.031}, "r2SCAN": {"vacuum_step_hafnia_less_silica_eV": -0.477, "slab_gap_eV": 1.351, "highest_filled_state_shares": {"O": 0.96, "Si": 0.0, "Hf": 0.04, "W": 0.0, "V": 0.0}, "lowest_empty_state_shares": {"O": 0.25, "Si": 0.01, "Hf": 0.02, "W": 0.04, "V": 0.69}, "threshold_shift_V": -1.225, "largest_force_left_eV_per_angstrom": 0.106, "dopants": {"V": {"effective_coordination_number": 4.0, "oxygen_bond_angstrom": 1.734, "share_of_its_oxygens_on_Si": 0.33, "share_of_its_oxygens_on_Hf": 0.61}, "W": {"effective_coordination_number": 4.19, "oxygen_bond_angstrom": 1.807, "share_of_its_oxygens_on_Si": 0.06, "share_of_its_oxygens_on_Hf": 0.65}}, "strongest_Bragg_peak_of_the_outermost": {"Hf": 1.0, "Si": 0.53}, "fewest_bonds_to_cut_to_part_the_films": 7, "Si_O_Si_bridges": 44, "oxygens_on_one_Si": 8, "O_O_bonds": 0}, "structure_from_the_learned_potentials": {"cell_angstrom": [10.5, 10.5, 30.0], "elements": "O O O O O Si Si Si Si O Si Si O O O O O O O O Si Si O O Si Si O O O O Si O O Si Si O O Si O O Si Si Si Si O Si O O O O O O Si Si O O O Si O O O O O Si O O O O O Si O O Hf O Hf Hf Hf Hf O O O O O O O O O O O Hf O O O O O O O O O O O O O O Hf Hf Hf O O O O O Hf Hf Hf O O O O O Hf Hf Hf Hf Hf Hf O Hf O Hf Hf O O O O O Hf Hf O O Hf O O O O O O W V O O W V V O O W O O O O O W O V O O O O O O O O O", "tags": "011010011110010011100101011000111100001111111011100001110000000000111001221111211121211221222121121212211212212121211212122122221122111121222112111111111111111111111111111111", "positions_angstrom": [[1.5, 6.109, 8.447], [9.718, 1.782, 11.476], [10.292, 9.6, 11.691], [9.453, 1.032, 5.12], [10.099, 6.935, 12.466], [4.208, 8.184, 6.125], [9.647, 2.476, 5.915], [9.077, 5.738, 12.958], [0.3, 8.07, 11.524], [3.845, 9.733, 10.736], [8.121, 4.877, 9.211], [3.072, 6.487, 8.314], [7.533, 4.379, 7.816], [9.517, 4.238, 12.441], [8.498, 3.562, 5.502], [2.8, 2.696, 7.439], [2.458, 1.654, 9.849], [1.55, 2.684, 12.135], [5.278, 5.221, 11.285], [9.347, 2.106, 7.478], [7.524, 4.675, 6.23], [8.742, 3.073, 11.628], [7.769, 8.031, 7.559], [7.146, 6.096, 9.69], [6.704, 9.218, 7.589], [0.048, 6.661, 8.744], [7.66, 5.936, 12.207], [3.265, 4.152, 5.355], [8.193, 6.123, 5.846], [9.105, 8.671, 5.319], [3.712, 5.463, 10.963], [4.132, 2.392, 12.082], [9.146, 0.269, 9.582], [6.735, 0.969, 12.044], [9.963, 10.041, 5.632], [0.976, 9.902, 5.112], [5.645, 8.907, 6.404], [2.952, 1.328, 8.304], [5.954, 0.807, 10.648], [3.024, 4.11, 10.435], [6.518, 6.253, 11.157], [2.985, 9.412, 12.071], [9.295, 0.241, 11.181], [2.825, 2.648, 11.115], [9.625, 5.41, 9.111], [2.338, 2.895, 5.883], [7.928, 10.389, 11.973], [3.606, 6.619, 9.842], [7.368, 2.451, 12.253], [3.351, 7.867, 7.478], [0.69, 3.065, 5.75], [9.98, 10.101, 7.254], [4.397, 5.188, 5.993], [5.031, 10.331, 9.763], [5.88, 9.168, 9.016], [6.069, 8.035, 18.555], [5.934, 4.643, 5.79], [2.359, 10.478, 5.727], [3.961, 5.355, 7.561], [3.424, 9.337, 5.305], [2.252, 0.192, 7.359], [2.692, 1.472, 5.133], [4.458, 0.77, 8.568], [8.807, 7.499, 6.452], [10.143, 7.243, 7.315], [4.354, 6.725, 5.378], [0.06, 7.705, 9.968], [6.339, 8.61, 14.511], [8.2, 3.624, 10.206], [9.003, 0.622, 8.035], [7.481, 0.161, 7.606], [1.888, 8.259, 11.823], [3.998, 4.999, 24.459], [5.148, 3.248, 24.884], [8.794, 6.248, 20.85], [0.106, 2.023, 16.047], [2.337, 5.073, 20.571], [5.369, 10.263, 15.311], [10.398, 3.258, 24.888], [8.622, 7.381, 19.361], [1.246, 3.312, 21.283], [3.904, 3.636, 20.78], [2.706, 3.256, 24.835], [7.611, 0.388, 18.885], [5.468, 4.999, 23.07], [5.812, 0.02, 17.283], [5.746, 0.754, 13.309], [5.467, 8.501, 23.067], [10.394, 10.257, 24.883], [5.837, 9.818, 19.415], [7.953, 10.255, 24.833], [7.995, 8.505, 22.876], [5.469, 1.502, 23.065], [4.954, 6.388, 13.903], [2.703, 10.252, 24.83], [6.144, 3.368, 14.427], [7.152, 2.782, 17.198], [2.747, 1.508, 22.875], [2.169, 8.633, 18.692], [2.745, 8.506, 22.871], [7.912, 4.935, 19.703], [5.145, 10.251, 24.88], [5.143, 6.749, 24.883], [9.315, 0.836, 17.045], [7.147, 6.392, 18.313], [1.333, 10.258, 23.357], [3.77, 1.583, 20.682], [7.996, 5.004, 22.878], [10.394, 6.754, 24.884], [6.0, 7.734, 11.658], [7.951, 6.758, 24.833], [4.234, 3.452, 16.923], [6.587, 3.252, 23.358], [7.668, 1.473, 20.693], [1.337, 3.258, 23.359], [5.402, 1.417, 19.673], [0.005, 5.178, 19.693], [7.998, 1.507, 22.877], [6.704, 10.265, 21.226], [7.955, 3.255, 24.835], [0.514, 1.546, 20.578], [3.996, 8.5, 24.456], [9.246, 8.504, 24.461], [5.518, 4.964, 20.827], [6.583, 6.751, 23.359], [9.249, 5.004, 24.462], [2.702, 6.756, 24.826], [4.001, 1.501, 24.459], [1.372, 6.83, 21.204], [7.71, 4.387, 15.658], [6.584, 10.253, 23.358], [0.218, 8.506, 23.071], [6.628, 3.24, 21.305], [9.39, 0.54, 20.842], [1.442, 10.171, 21.243], [2.232, 1.497, 19.521], [9.25, 1.507, 24.462], [2.523, 8.557, 20.728], [0.219, 1.51, 23.072], [2.747, 5.001, 22.873], [1.332, 6.755, 23.355], [9.124, 3.071, 15.349], [1.173, 8.182, 16.031], [0.217, 5.005, 23.069], [8.635, 5.702, 14.497], [6.769, 6.561, 21.265], [1.378, 0.37, 16.796], [2.978, 5.471, 14.168], [9.606, 4.165, 18.673], [1.298, 5.3, 14.397], [2.907, 5.203, 18.55], [4.29, 5.083, 17.342], [4.9, 2.444, 13.804], [1.342, 1.514, 13.457], [6.11, 5.599, 16.566], [3.745, 9.307, 16.154], [2.114, 9.26, 16.96], [0.2, 3.411, 17.588], [1.817, 2.281, 14.86], [7.255, 0.558, 15.406], [2.962, 5.925, 12.336], [4.005, 8.875, 13.257], [7.52, 1.063, 17.13], [5.5, 5.225, 18.853], [5.417, 7.851, 13.327], [9.321, 2.724, 19.674], [4.082, 9.794, 20.457], [8.642, 5.124, 17.353], [4.298, 1.514, 15.051], [3.92, 6.314, 20.82], [3.441, 6.018, 15.934], [10.379, 1.027, 14.045], [2.334, 0.176, 12.845], [3.61, 3.858, 14.105]]}, "structure_after_r2SCAN": {"cell_angstrom": [10.5, 10.5, 30.0], "elements": "O O O O O Si Si Si Si O Si Si O O O O O O O O Si Si O O Si Si O O O O Si O O Si Si O O Si O O Si Si Si Si O Si O O O O O O Si Si O O O Si O O O O O Si O O O O O Si O O Hf O Hf Hf Hf Hf O O O O O O O O O O O Hf O O O O O O O O O O O O O O Hf Hf Hf O O O O O Hf Hf Hf O O O O O Hf Hf Hf Hf Hf Hf O Hf O Hf Hf O O O O O Hf Hf O O Hf O O O O O O W V O O W V V O O W O O O O O W O V O O O O O O O O O", "tags": "011010011110010011100101011000111100001111111011100001110000000000111001221111211121211221222121121212211212212121211212122122221122111121222112111111111111111111111111111111", "positions_angstrom": [[1.5, 6.109, 8.447], [9.702, 1.764, 11.487], [10.249, 9.574, 11.689], [9.453, 1.032, 5.12], [10.125, 6.911, 12.441], [4.208, 8.184, 6.125], [9.647, 2.476, 5.915], [9.104, 5.727, 12.95], [0.283, 8.061, 11.496], [3.846, 9.713, 10.702], [8.126, 4.865, 9.215], [3.072, 6.487, 8.314], [7.533, 4.379, 7.816], [9.523, 4.224, 12.429], [8.498, 3.562, 5.502], [2.8, 2.696, 7.439], [2.473, 1.667, 9.848], [1.533, 2.704, 12.091], [5.294, 5.222, 11.276], [9.347, 2.106, 7.478], [7.524, 4.675, 6.23], [8.736, 3.062, 11.627], [7.769, 8.031, 7.559], [7.175, 6.098, 9.701], [6.704, 9.218, 7.589], [0.042, 6.647, 8.736], [7.675, 5.918, 12.217], [3.265, 4.152, 5.355], [8.193, 6.123, 5.846], [9.105, 8.671, 5.319], [3.725, 5.478, 10.973], [4.123, 2.425, 12.098], [9.142, 0.271, 9.582], [6.709, 0.979, 12.045], [9.963, 10.041, 5.632], [0.976, 9.902, 5.112], [5.645, 8.907, 6.404], [2.952, 1.328, 8.304], [5.939, 0.814, 10.644], [3.028, 4.136, 10.428], [6.537, 6.25, 11.168], [2.976, 9.395, 12.026], [9.268, 0.229, 11.184], [2.837, 2.674, 11.109], [9.635, 5.381, 9.091], [2.338, 2.895, 5.883], [7.896, 10.391, 11.97], [3.613, 6.625, 9.839], [7.354, 2.455, 12.247], [3.351, 7.867, 7.478], [0.69, 3.065, 5.75], [9.98, 10.101, 7.254], [4.397, 5.188, 5.993], [5.033, 10.328, 9.755], [5.888, 9.167, 9.014], [6.29, 8.05, 18.566], [5.934, 4.643, 5.79], [2.359, 10.478, 5.727], [3.961, 5.355, 7.561], [3.424, 9.337, 5.305], [2.252, 0.192, 7.359], [2.692, 1.472, 5.133], [4.458, 0.77, 8.568], [8.807, 7.499, 6.452], [10.143, 7.243, 7.315], [4.354, 6.725, 5.378], [0.013, 7.7, 9.946], [6.336, 8.685, 14.489], [8.2, 3.608, 10.2], [9.003, 0.622, 8.035], [7.481, 0.161, 7.606], [1.872, 8.258, 11.749], [4.208, 4.992, 24.471], [5.358, 3.242, 24.896], [9.022, 6.224, 20.879], [0.192, 2.022, 16.035], [2.518, 5.06, 20.586], [5.428, 10.322, 15.354], [10.607, 3.251, 24.9], [8.858, 7.368, 19.405], [1.433, 3.308, 21.291], [4.08, 3.617, 20.788], [2.915, 3.249, 24.846], [7.764, 0.418, 18.885], [5.678, 4.993, 23.082], [5.934, 0.022, 17.311], [5.718, 0.765, 13.304], [5.677, 8.494, 23.079], [10.604, 10.25, 24.894], [6.011, 9.826, 19.442], [8.162, 10.249, 24.845], [8.204, 8.498, 22.888], [5.678, 1.496, 23.077], [5.027, 6.409, 13.894], [2.913, 10.246, 24.842], [6.181, 3.37, 14.437], [7.306, 2.827, 17.262], [2.957, 1.501, 22.887], [2.289, 8.668, 18.714], [2.955, 8.5, 22.882], [8.156, 4.915, 19.703], [5.355, 10.245, 24.892], [5.352, 6.743, 24.894], [9.393, 0.797, 16.957], [7.366, 6.412, 18.347], [1.543, 10.251, 23.369], [3.941, 1.567, 20.704], [8.206, 4.997, 22.89], [10.603, 6.747, 24.896], [6.036, 7.741, 11.653], [8.161, 6.751, 24.845], [4.448, 3.478, 16.988], [6.796, 3.245, 23.37], [7.876, 1.47, 20.709], [1.546, 3.251, 23.371], [5.553, 1.407, 19.681], [0.233, 5.154, 19.669], [8.207, 1.5, 22.889], [6.898, 10.266, 21.234], [8.165, 3.248, 24.846], [0.711, 1.528, 20.6], [4.205, 8.494, 24.468], [9.456, 8.498, 24.473], [5.686, 4.951, 20.851], [6.792, 6.745, 23.37], [9.459, 4.997, 24.474], [2.911, 6.75, 24.838], [4.211, 1.495, 24.47], [1.537, 6.818, 21.215], [7.837, 4.395, 15.695], [6.794, 10.246, 23.37], [0.427, 8.5, 23.083], [6.825, 3.236, 21.311], [9.587, 0.516, 20.835], [1.646, 10.173, 21.263], [2.413, 1.479, 19.524], [9.459, 1.5, 24.474], [2.695, 8.548, 20.746], [0.429, 1.504, 23.083], [2.956, 4.995, 22.885], [1.541, 6.749, 23.366], [9.222, 3.078, 15.313], [1.249, 8.172, 16.07], [0.427, 4.999, 23.081], [8.705, 5.714, 14.494], [6.987, 6.52, 21.261], [1.452, 0.378, 16.798], [3.038, 5.511, 14.207], [9.773, 4.164, 18.688], [1.364, 5.345, 14.464], [3.112, 5.24, 18.573], [4.49, 5.116, 17.371], [4.91, 2.474, 13.832], [1.346, 1.513, 13.398], [6.278, 5.645, 16.58], [3.811, 9.32, 16.16], [2.188, 9.268, 16.981], [0.323, 3.387, 17.551], [1.864, 2.257, 14.801], [7.268, 0.678, 15.397], [2.999, 5.937, 12.358], [3.973, 8.822, 13.206], [7.619, 1.096, 17.138], [5.709, 5.258, 18.877], [5.435, 7.883, 13.315], [9.515, 2.722, 19.686], [4.26, 9.764, 20.468], [8.826, 5.141, 17.34], [4.331, 1.544, 15.096], [4.095, 6.299, 20.842], [3.585, 6.012, 15.954], [10.404, 1.008, 14.007], [2.335, 0.18, 12.763], [3.644, 3.887, 14.12]]}, "notes_on_the_results": {"note": "This is one small cell. Its step scatters from cell to cell by 0.6 to 1.2 V, depending on the layer, so only the mean of many is a prediction. A state's shares are as the DFT code divides it among the atoms, and another division would give other shares. In 26 of the 107 cells in the mean, cutting 3 bonds or fewer would part the two films. The other 81 have a mean shift of −0.27 ± 0.08 V."}, "run_times": ["melt and quench of 2 cells with the learned potential PET-MAD, 64 runs (174 atoms): 2,150 to 5,982 s each on 4 vCPUs (AMD EPYC, Intel Xeon).", "r²SCAN relaxation, 128 runs (174 atoms): 134 to 1,128 s each on 16 vCPUs (AMD EPYC, Intel Xeon).", "HSE06 single point (174 atoms): 727 s on 16 vCPUs (AMD EPYC)."]}